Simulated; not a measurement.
{"material": "amorphous SiO₂/largely crystalline HfO₂ with an oxide layer of Po", "family": "dipole layers between amorphous silica and largely crystalline hafnia", "design": {"dopant": "Po", "codopant": null, "share": 50}, "added_cations_1e14_per_cm2": {"Po": 7.26}, "method": "Learned potentials made this structure. NEP89 quenched the two films, and PET-MAD relaxed them, and then, with every mass set to 25 u, melted the middle of the stack at 5000 K, held it at 3200 K for 4.5 ps, cooled it to 1400 K in 9 ps and then to 100 K, and relaxed it. r²SCAN at 500 eV (PAW, Γ point, dipole correction) then relaxed it for up to 12 steps, towards 0.12 eV/Å. Atoms tagged 0 stayed where the potentials put them, and those tagged 2 moved as one body. The undoped stacks' and crystalline oxides' values were calculated beforehand in the DFT code, with the same PAW files. A threshold shift is the vacuum step of a blank, which is the same stack with a layer of HfO₂, less this stack's.", "check_against_measurements": "This method missed its check: for six elements, differences between mean shifts were 0.32 V off, where 0.25 was allowed and predicting no change gives 0.44. That supports a large change's direction, and not its size. The other quantities are unchecked. No measured shift was compared for Po.", "limits": "There is no silicon channel, gate metal or fixed charge, and the layer was put at the interface by hand. The potentials have no explicit long-range electrostatics. PET-MAD's energies favour large dipoles more than r²SCAN's do, so it probably exaggerates differences between layers. The slab's free faces can set its gap. The melt's height is fixed by an assumed volume for each oxide, which the added thickness mostly repeats.", "note": "This is one small glass. Its step scatters from glass to glass by 0.6 to 1.2 V, depending on the layer, so only the mean of many is a prediction. A state's shares are as the DFT code divides it among the atoms, and another division would give other shares.", "zero_of_the_shifts": "The blank only adds HfO₂ to HfO₂, which should shift nothing, yet its vacuum step lies 0.26 ± 0.05 V from that of the stack with no layer, for an unknown cause. So the zero of these shifts is unsure by about that much, and those from the blank were mostly more negative than the measured ones.", "threshold_shift_of_all_cells_V": {"mean": -0.785, "standard_error": 0.059, "cells": 126, "mean_from_the_stack_with_no_layer": -0.517}, "r2SCAN": {"vacuum_step_hafnia_less_silica_eV": -0.078, "slab_gap_eV": 2.952, "highest_filled_state_shares": {"O": 0.95, "Si": 0.0, "Hf": 0.05, "Po": 0.0}, "lowest_empty_state_shares": {"O": 0.5, "Si": 0.03, "Hf": 0.03, "Po": 0.44}, "threshold_shift_V": -1.318, "largest_force_left_eV_per_angstrom": 0.729, "dopants": {"Po": {"effective_coordination_number": 3.69, "oxygen_bond_angstrom": 2.097, "share_of_its_oxygens_on_Si": 0.31, "share_of_its_oxygens_on_Hf": 0.62}}, "Si_O_Si_bridges": 40, "oxygens_on_one_Si": 16, "O_O_bonds": 0}, "structure_from_the_learned_potentials": {"cell_angstrom": [10.5, 10.5, 30.0], "elements": "O O Si O Si O O O O O Si Si O O O O O O O Si O O Si O O O O O Si O O O O Si O Si O Si O O Si O O O Si O O O Si O Si Si Si Si Si O O O O O O O O O Si Si Si Si O Si O Si O O O Hf O O O O O O O Hf Hf O O O O O Hf Hf O O O O O O Hf Hf O O Hf O Hf O O Hf Hf O Hf Hf O O Hf O Hf O O Hf O O O O O O Hf O Hf O O Hf O O O Hf O Hf Hf O O Hf Hf O O O O O O O O O Po O O O O O Po Po Po Po O O O Po Po Po", "tags": "111011001000011111000100110010101011101010011011010000000011000001111111212212121112222111212211112111111221122112221222212122221122111211222112111111111111111111111111", "positions_angstrom": [[2.981, 4.256, 12.479], [10.236, 3.945, 9.418], [2.155, 0.576, 9.651], [2.556, 7.418, 8.878], [0.153, 2.846, 10.551], [1.784, 2.655, 18.285], [2.048, 0.667, 8.051], [3.734, 3.728, 6.117], [1.394, 9.648, 9.974], [0.396, 8.59, 7.833], [4.088, 7.032, 8.528], [5.14, 9.681, 6.999], [4.251, 5.845, 7.44], [3.185, 8.796, 14.277], [2.53, 2.919, 15.27], [9.654, 2.901, 18.956], [0.213, 7.434, 10.231], [2.63, 6.339, 15.076], [7.866, 5.01, 7.728], [4.957, 4.532, 6.802], [5.914, 10.472, 8.2], [8.186, 0.002, 9.525], [1.022, 4.642, 8.691], [4.654, 8.32, 7.738], [6.973, 1.887, 11.034], [6.446, 8.831, 10.339], [7.579, 8.41, 8.029], [7.849, 2.363, 8.468], [0.264, 2.967, 17.752], [9.134, 9.117, 5.957], [9.116, 4.294, 15.21], [1.551, 3.405, 7.779], [6.897, 4.232, 10.094], [1.189, 8.236, 9.181], [6.719, 6.534, 11.688], [0.087, 7.284, 11.872], [4.798, 8.313, 12.137], [7.139, 3.821, 8.548], [5.544, 3.378, 12.523], [9.204, 5.132, 5.585], [1.767, 4.839, 11.622], [6.347, 9.361, 5.923], [3.873, 10.435, 6.325], [2.0, 4.965, 9.972], [5.696, 7.556, 11.023], [7.524, 7.031, 5.842], [7.975, 4.253, 12.343], [1.384, 1.893, 10.187], [2.306, 0.413, 6.467], [3.478, 0.45, 10.541], [7.704, 5.474, 6.18], [7.001, 9.549, 9.023], [0.225, 5.644, 5.973], [2.143, 3.384, 6.237], [7.676, 8.526, 6.404], [5.615, 3.677, 8.019], [6.231, 4.824, 5.773], [2.024, 1.841, 5.734], [4.873, 6.741, 9.893], [9.411, 1.881, 10.74], [0.423, 7.21, 5.517], [0.58, 5.734, 7.567], [1.295, 9.807, 5.802], [1.266, 4.502, 5.408], [0.193, 8.676, 6.242], [6.793, 3.475, 11.531], [7.798, 5.861, 12.721], [8.102, 1.552, 9.878], [9.215, 6.587, 12.377], [4.399, 0.752, 17.929], [7.323, 2.408, 16.958], [6.081, 10.27, 15.661], [9.274, 6.913, 22.757], [7.149, 5.911, 14.185], [7.525, 9.665, 24.53], [5.777, 8.376, 24.151], [1.959, 8.028, 20.319], [2.279, 4.393, 22.567], [7.303, 3.259, 19.965], [4.028, 1.983, 24.589], [7.642, 8.492, 20.493], [5.269, 5.252, 18.545], [2.101, 7.013, 17.717], [9.281, 3.134, 24.155], [0.526, 0.549, 23.056], [5.782, 4.384, 22.57], [0.53, 1.983, 24.584], [6.367, 1.003, 14.565], [0.553, 0.226, 20.872], [5.352, 8.297, 19.09], [9.275, 8.377, 24.149], [2.333, 9.896, 20.355], [4.022, 9.667, 24.525], [7.526, 7.225, 24.577], [7.412, 5.597, 20.922], [4.177, 5.749, 21.062], [4.372, 2.354, 17.58], [4.793, 4.022, 15.271], [7.526, 5.794, 23.051], [0.936, 6.698, 19.348], [7.912, 7.372, 17.418], [10.431, 1.952, 16.508], [9.204, 9.638, 20.383], [9.99, 9.675, 15.559], [5.977, 9.625, 20.412], [4.024, 7.227, 24.577], [4.026, 4.422, 24.523], [9.842, 10.226, 13.716], [5.959, 6.938, 17.823], [0.522, 9.668, 24.521], [4.025, 5.796, 23.051], [9.142, 5.678, 16.867], [0.381, 4.417, 17.004], [7.53, 1.981, 24.592], [4.027, 0.549, 23.063], [0.528, 4.424, 24.518], [5.529, 4.561, 20.405], [5.78, 9.635, 22.572], [2.277, 6.915, 22.753], [5.781, 3.131, 24.157], [2.279, 1.663, 22.768], [0.556, 3.736, 11.849], [5.776, 6.909, 22.76], [5.852, 9.127, 14.436], [2.274, 9.639, 22.567], [9.279, 4.388, 22.567], [2.279, 3.135, 24.153], [5.78, 1.66, 22.775], [9.031, 9.034, 17.203], [4.737, 0.034, 16.498], [9.277, 1.663, 22.771], [7.528, 0.546, 23.064], [4.115, 0.008, 21.017], [10.147, 8.425, 18.937], [2.264, 5.069, 19.232], [2.275, 8.379, 24.146], [1.149, 0.673, 13.33], [7.615, 1.71, 18.754], [0.526, 5.798, 23.045], [7.531, 4.421, 24.525], [9.27, 9.638, 22.57], [8.961, 4.516, 20.372], [3.923, 3.009, 13.668], [0.527, 7.228, 24.573], [4.091, 3.057, 20.384], [10.21, 7.222, 16.217], [7.177, 5.111, 16.744], [9.254, 1.659, 13.975], [7.306, 9.856, 16.562], [5.784, 0.636, 18.861], [7.598, 0.525, 20.823], [9.5, 5.685, 18.832], [0.117, 2.938, 14.707], [1.325, 6.266, 12.22], [3.912, 1.01, 13.253], [4.893, 7.453, 16.265], [3.089, 0.08, 18.57], [0.316, 8.674, 12.666], [6.195, 10.406, 12.769], [3.267, 3.913, 16.939], [7.022, 3.7, 15.322], [2.653, 10.045, 12.514], [8.877, 0.105, 18.575], [0.328, 5.473, 20.951], [8.103, 9.787, 12.821], [2.153, 3.503, 20.444], [1.695, 7.9, 16.007], [4.515, 7.208, 14.304]]}, "structure_after_r2SCAN": {"cell_angstrom": [10.5, 10.5, 30.0], "elements": "O O Si O Si O O O O O Si Si O O O O O O O Si O O Si O O O O O Si O O O O Si O Si O Si O O Si O O O Si O O O Si O Si Si Si Si Si O O O O O O O O O Si Si Si Si O Si O Si O O O Hf O O O O O O O Hf Hf O O O O O Hf Hf O O O O O O Hf Hf O O Hf O Hf O O Hf Hf O Hf Hf O O Hf O Hf O O Hf O O O O O O Hf O Hf O O Hf O O O Hf O Hf Hf O O Hf Hf O O O O O O O O O Po O O O O O Po Po Po Po O O O Po Po Po", "tags": "111011001000011111000100110010101011101010011011010000000011000001111111212212121112222111212211112111111221122112221222212122221122111211222112111111111111111111111111", "positions_angstrom": [[3.064, 4.206, 12.438], [10.259, 3.93, 9.43], [2.21, 0.557, 9.649], [2.556, 7.418, 8.878], [0.222, 2.826, 10.55], [2.146, 2.711, 18.135], [2.048, 0.667, 8.051], [3.734, 3.728, 6.117], [1.432, 9.641, 9.974], [0.396, 8.59, 7.833], [4.088, 7.032, 8.528], [5.14, 9.681, 6.999], [4.251, 5.845, 7.44], [3.502, 8.88, 14.292], [2.731, 2.956, 15.221], [10.081, 2.96, 18.951], [0.242, 7.425, 10.239], [2.852, 6.402, 14.946], [7.866, 5.01, 7.728], [4.957, 4.532, 6.802], [5.914, 10.472, 8.2], [8.198, -0.005, 9.516], [1.022, 4.642, 8.691], [4.654, 8.32, 7.738], [7.074, 1.9, 11.054], [6.436, 8.86, 10.338], [7.579, 8.41, 8.029], [7.849, 2.363, 8.468], [0.609, 3.012, 17.687], [9.134, 9.117, 5.957], [9.354, 4.448, 15.112], [1.551, 3.405, 7.779], [6.933, 4.24, 10.083], [1.189, 8.236, 9.181], [6.885, 6.547, 11.55], [0.206, 7.292, 11.887], [4.885, 8.209, 12.157], [7.139, 3.821, 8.548], [5.66, 3.444, 12.493], [9.204, 5.132, 5.585], [1.845, 4.812, 11.605], [6.347, 9.361, 5.923], [3.873, 10.435, 6.325], [2.03, 4.953, 9.951], [5.759, 7.532, 10.993], [7.524, 7.031, 5.842], [8.102, 4.283, 12.294], [1.471, 1.888, 10.211], [2.306, 0.413, 6.467], [3.567, 0.411, 10.476], [7.704, 5.474, 6.18], [7.001, 9.549, 9.023], [0.225, 5.644, 5.973], [2.143, 3.384, 6.237], [7.676, 8.526, 6.404], [5.615, 3.677, 8.019], [6.231, 4.824, 5.773], [2.024, 1.841, 5.734], [4.908, 6.731, 9.87], [9.493, 1.834, 10.689], [0.423, 7.21, 5.517], [0.58, 5.734, 7.567], [1.295, 9.807, 5.802], [1.266, 4.502, 5.408], [0.193, 8.676, 6.242], [6.903, 3.502, 11.52], [7.906, 5.896, 12.664], [8.158, 1.546, 9.861], [9.33, 6.63, 12.41], [4.792, 0.812, 17.898], [7.634, 2.531, 16.985], [6.421, 10.311, 15.6], [9.751, 6.949, 22.735], [7.178, 5.958, 14.081], [8.001, 9.702, 24.509], [6.254, 8.413, 24.129], [2.392, 8.063, 20.255], [2.756, 4.429, 22.545], [7.775, 3.325, 19.972], [4.505, 2.019, 24.568], [8.106, 8.58, 20.454], [5.755, 5.385, 18.613], [2.419, 7.108, 17.579], [9.758, 3.17, 24.133], [1.003, 0.585, 23.035], [6.259, 4.421, 22.548], [1.007, 2.019, 24.562], [6.626, 1.072, 14.506], [1.015, 0.27, 20.84], [5.781, 8.427, 19.054], [9.752, 8.414, 24.128], [2.789, 9.935, 20.35], [4.498, 9.703, 24.503], [8.002, 7.261, 24.556], [7.923, 5.66, 20.897], [4.436, 5.54, 21.026], [4.704, 2.381, 17.422], [5.06, 4.027, 15.147], [8.003, 5.83, 23.029], [1.367, 6.772, 19.257], [8.28, 7.478, 17.398], [10.64, 2.017, 16.464], [9.657, 9.725, 20.342], [10.4, 9.761, 15.496], [6.423, 9.723, 20.396], [4.5, 7.263, 24.555], [4.503, 4.458, 24.501], [10.137, 10.315, 13.668], [6.318, 7.044, 17.792], [0.999, 9.704, 24.5], [4.502, 5.832, 23.029], [9.448, 5.762, 16.826], [0.676, 4.454, 16.895], [8.007, 2.017, 24.57], [4.504, 0.585, 23.041], [1.005, 4.46, 24.496], [6.09, 4.609, 20.4], [6.257, 9.672, 22.55], [2.754, 6.951, 22.731], [6.258, 3.167, 24.136], [2.756, 1.699, 22.747], [0.613, 3.729, 11.841], [6.253, 6.945, 22.739], [6.184, 9.148, 14.39], [2.751, 9.675, 22.545], [9.755, 4.424, 22.546], [2.756, 3.171, 24.131], [6.256, 1.696, 22.754], [9.419, 9.132, 17.148], [5.106, 0.018, 16.486], [9.754, 1.7, 22.749], [8.005, 0.582, 23.042], [4.575, 0.063, 20.986], [10.574, 8.504, 18.842], [2.717, 5.141, 18.966], [2.752, 8.415, 24.124], [1.446, 0.685, 13.222], [8.015, 1.774, 18.759], [1.002, 5.834, 23.023], [8.008, 4.458, 24.504], [9.747, 9.674, 22.549], [9.467, 4.579, 20.36], [4.08, 3.007, 13.645], [1.004, 7.264, 24.551], [4.72, 3.058, 20.195], [10.495, 7.283, 16.096], [7.461, 5.256, 16.677], [9.523, 1.718, 13.916], [7.71, 9.945, 16.424], [6.192, 0.731, 18.809], [8.061, 0.605, 20.757], [9.917, 5.742, 18.776], [0.326, 3.041, 14.695], [1.427, 6.245, 12.203], [4.195, 1.009, 13.158], [5.139, 7.449, 16.266], [3.485, 0.154, 18.554], [0.519, 8.663, 12.671], [6.482, 10.43, 12.761], [3.488, 3.908, 16.935], [7.23, 3.794, 15.319], [2.937, 10.036, 12.495], [9.276, 0.176, 18.502], [0.859, 5.499, 20.874], [8.377, 9.881, 12.76], [2.879, 3.786, 20.456], [1.967, 7.981, 15.905], [4.743, 7.211, 14.324]]}, "run_times": ["melt and quench of 2 cells with the learned potential PET-MAD, 64 runs (168 atoms): 2,073 to 5,626 s each on 4 vCPUs (AMD EPYC, Intel Xeon).", "r²SCAN relaxation, 128 runs (168 atoms): 518 to 2,267 s each on 16 vCPUs (AMD EPYC, Intel Xeon).", "HSE06 single point, 4 runs (168 atoms): 678 to 897 s each on 16 vCPUs (AMD EPYC)."]}